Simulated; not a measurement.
{"formula": "Sr3As2F", "space_group": "C2/c", "property": "band gap", "method": {"name": "HSE06, without phonons or spin–orbit coupling, but for the values that name the coupling", "program": "dft", "known_error": "In our tests on 150 semiconductors to which it gave 1 to 4 eV, HSE06 missed the measured gap by 0.3 eV on average, and was up to about 1 eV too narrow in ionic ones."}, "notes": ["HSE06's band edges were sought on its k-mesh, at points where the ground state's bands lie at or near their edges, and where its own levels pointed to a narrower gap. So a place that symmetry doesn't fix is usually taken from those bands, and is only rough.", "Coordinates of k are in the reciprocal axes of the conventional cell."], "structure": {"cell": {"a": 6.372, "b": 14.42, "c": 14.67, "beta": 99.73}, "sites": [["Sr", "4e", 0, -0.0004, 0.25], ["Sr", "4e", 0, 0.6099, 0.25], ["Sr", "8f", 0.181, 0.3146, 0.3735], ["Sr", "8f", 0.2404, 0.0882, 0.0174], ["As", "8f", 0.1535, 0.1972, 0.8199], ["As", "8f", 0.2391, 0.105, 0.425], ["F", "8f", 0.2139, 0.4942, 0.3393]], "relaxed_in": "r²SCAN+rVV10", "starting_structure": "a calculated one from the Alexandria database"}, "values": {"band_gap_eV": 1.56, "gap_type": "indirect", "valence_top_at": "Γ", "conduction_bottom_at": "near k = (0.47, 0, −0.47)", "least_direct_gap_eV": 1.67, "least_direct_gap_at": "near k = (0.21, 0, −0.32)", "band_gap_with_spin_orbit_eV": 1.55}, "ground_state": {"method": "r²SCAN+rVV10", "program": "dft", "energy_above_hull_meV_per_atom": 82, "band_gap_eV": 1.14, "magnetic_order": "none"}, "notes_on_the_results": {"notes": ["The gap with spin–orbit coupling is HSE06's, less the 0.01 eV that the coupling takes from the gap in r²SCAN on this structure."]}, "run_times": {"this_property": ["HSE06 single point with band energies (24 atoms, 24 k-points, bands at 6 k-points): 44 s on 32 vCPUs (Intel Xeon).", "r²SCAN single point (24 atoms, 16 k-points): 25 s on 4 vCPUs (Intel Xeon).", "r²SCAN single point (24 atoms, 75 k-points): 21 s on 16 vCPUs (Intel Xeon).", "r²SCAN single point with band energies, 3 runs (24 atoms, 16 k-points): from 8 s (bands at 15 k-points) to 23 s (bands at 33 k-points) on 16 vCPUs, summing to 47 s.", "r²SCAN+SOC single point with band energies (24 atoms, 16 k-points, with a search for the band edges over many further k-points): 33 s on 16 vCPUs (Intel Xeon).", "Together these used 52 vCPU-minutes.", "Of these, the runs added for a study of the band edges with spin–orbit coupling (methods run: r²SCAN, r²SCAN+SOC) used 29 vCPU-minutes.", "A calculation may also rest on runs that weren't added for it."]}}